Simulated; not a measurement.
{"formula": "MnC6O2N6H8", "space_group": "C2/m", "property": "effective masses", "method": {"name": "r²SCAN+rVV10 without spin–orbit coupling or phonons, as the bare bands' conductivity masses, averaged over each edge's carriers at 300 K", "program": "The DFT code and BoltzTraP2 26.3.1", "known_error": "We have no test on magnets or on bands as narrow as its electrons' and holes', whose masses depend strongly on the functional, and whose real carriers often hop as small polarons."}, "notes": ["A carrier's mass is the harmonic mean over directions.", "The distance to the next band is the least at one k-point, among the states within 0.1 eV of the edge.", "The masses are averaged over magnetic domains.", "The moments are held in their order, which a real crystal may have lost at 300 K. Another order, even of nearly the same energy, can halve or double a heavy mass.", "Values are capped at 50 mₑ. A heavier mass is only rough, and the interpolation's noise can make it far too light.", "The remaining notes are on the crystal's structure and ground state.", "Without a U, the gap in r²SCAN+rVV10 of a compound with moments on an open d shell can be several times too narrow.", "r²SCAN+rVV10 can choose the wrong magnetic order, or give one to a crystal that really has none."], "structure": {"cell": {"a": 12.052, "b": 7.484, "c": 6.427, "beta": 119.76}, "sites": [["Mn", "2a", 0, 0, 0], ["C", "4i", 0.2367, 0, 0.8848], ["C", "8j", 0.0835, 0.3486, 0.3563], ["O", "4i", 0.1918, 0, 0.0532], ["N", "4i", 0.377, 0, 0.5324], ["N", "8j", 0.0536, 0.2063, 0.2729], ["H", "4i", 0.1532, 0, 0.706], ["H", "4i", 0.2632, 0, 0.2182], ["H", "8j", 0.2064, 0.3801, 0.0928]], "relaxed_in": "r²SCAN+rVV10", "starting_structure": "a measured one from the Crystallography Open Database"}, "values": {"electron_mass_mₑ": 23, "electron_masses_by_direction_mₑ": {"at 19° from the normal to the ab plane": 14, "along b": 21, "at 19° from a": "over 50"}, "electron_density_of_states_mass_mₑ": 13, "effective_density_of_conduction_states_at_300_K_per_cm3": 1.2e+21, "distance_to_the_next_conduction_band_of_its_spin_eV": 0.2, "hole_mass_mₑ": "over 50", "hole_masses_by_direction_mₑ": {"at 27° from the normal to the ab plane": "over 50", "along b": "over 50", "at 6° from [10−1]": "over 50"}, "hole_density_of_states_mass_mₑ": 28, "effective_density_of_valence_states_at_300_K_per_cm3": 3.6e+21, "distance_to_the_next_valence_band_of_its_spin_eV": 0.08}, "ground_state": {"method": "r²SCAN+rVV10", "program": "dft", "energy_above_hull_meV_per_atom": 295, "magnetic_order": "antiferromagnetic"}, "notes_on_the_results": {"notes": ["Electrons: 14.3 mₑ at 19° from the normal to the ab plane, 20.9 along b and 81 at 19° from a, with a harmonic mean of 23.1. Their density-of-states mass, with all bands and valleys, is 12.9 mₑ. At the edge's own wavevector, the next band of its spin lies 0.42 eV higher. Among the states within 0.1 eV of the edge, that vertical distance falls to about 0.20 eV.", "Holes: 1400 mₑ at 27° from the normal to the ab plane, 1600 along b and 7300 at 6° from [10−1], with a harmonic mean of 2000. Their density-of-states mass, with all bands and valleys, is 27.6 mₑ. At the edge's own wavevector, the next band of its spin lies 0.12 eV lower. Among the states within 0.1 eV of the edge, that vertical distance falls to about 0.08 eV.", "The magnetic cell is twice as large as the crystal's primitive cell. That folds the bands, so the next band can be the same one, brought from another wavevector."]}, "run_times": {"this_property": ["r²SCAN+rVV10 single point with band energies, 5 runs (46 atoms, 90 k-points, spin-polarised): from 23 s (bands at 1 k-point) to 1.8 min (bands at 320 k-points) on 16 vCPUs (AMD EPYC), summing to 5.4 min.", "BoltzTraP2, band interpolation and Boltzmann transport (46 atoms, 8 bands, 99 irreducible k-points): 3 s on 4 vCPUs (AMD EPYC).", "Together these used 86 vCPU-minutes."]}}